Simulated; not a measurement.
{"formula": "BaAg2SnSe4", "space_group": "I222", "property": "self-trapping of a carrier as a small polaron", "of": {"carrier": "hole"}, "method": {"name": "r²SCAN+rVV10 supercell at one k-point, searched from several distortions in PBEsol, with the carrier's self-interaction avoided by taking its energy from an orbital of the distorted, neutral cell and its forces from a run with a twentieth of it", "program": "VASP 6.6.1, with our DFT code for the permittivities", "known_error": "In 34 cases in oxides and halides, of which only three were free holes, it agreed with measurement on whether a carrier traps itself."}, "notes": ["A starting distortion around a single atom was calculated for Se and Ag, and for no other element.", "The values leave out spin–orbit coupling.", "The remaining notes are on the crystal's structure and ground state.", "r²SCAN+rVV10 puts Cu's and Ag's filled d levels too high, so such a compound's gap is typically 0.6 to 1.1 eV too narrow, and can close."], "values": {"trapping_energy_eV": 0.0}, "structure": {"cell": {"a": 7.14, "b": 7.463, "c": 8.339}, "sites": [["Ag", "4i", 0, 0, 0.3208], ["Ba", "2b", 0.5, 0, 0], ["Sn", "2d", 0, 0.5, 0], ["Se", "8k", 0.205, 0.3019, 0.1738]], "relaxed_in": "r²SCAN+rVV10", "starting_structure": "a measured one from the Crystallography Open Database"}, "ground_state": {"method": "r²SCAN+rVV10", "program": "our DFT code", "energy_above_hull_meV_per_atom": 0, "magnetic_order": "none"}, "notes_on_the_results": {"notes": ["The supercell has 48 atoms, and its images lie 11.2 Å apart. In that cell, at one mean-value k-point, away from Γ, VASP relaxed four starting distortions with PBEsol, in which none bound the hole, and then the likeliest of them with r²SCAN+rVV10. In r²SCAN+rVV10, at that k-point, the undistorted cell's highest filled orbital is 53% on Se and 46% on Ag, counting only what lies within spheres about the atoms.", "No self-trapped hole was found. From the likeliest starting structure it spread too far to count as localised in both functionals, even when the forces that it exerts on the atoms were artificially increased. So the trapping energy is given as 0. A large polaron, wider than the cell, isn't ruled out."]}, "run_times": {"this_property": ["Our DFT code, r²SCAN single point, 2 runs (8 atoms): 7 s (45 k-points) and 13 s (192 k-points) on 4 vCPUs (AMD EPYC).", "Our DFT code, r²SCAN single point with band energies, 2 runs (8 atoms, 108 k-points): 13 s (bands at 8 k-points) and 33 s (bands at 95 k-points) on 4 vCPUs (AMD EPYC).", "Our DFT code, r²SCAN DFPT Γ-point phonons, permittivity and Born charges with their ground state (8 atoms, 192 k-points, 8×8×8 k-mesh for the density and further k-points of its own for the field's response): 1.9 min on 16 vCPUs (AMD EPYC)."]}}